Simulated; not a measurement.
{"formula": "NbIr", "space_group": "P4/mmm", "property": "the elastic constants, and the bulk, shear and Young's moduli", "method": {"name": "small strains, starting from the crystal as relaxed in r²SCAN", "program": "our DFT code", "run_in": "r²SCAN", "as_run": ["Our DFT code strained the relaxed crystal, in r²SCAN."], "in_general": "The cell is strained slightly along each independent direction, its atoms are relaxed, and the elastic constants are read from the stresses, in the ground state's own method and magnetic order. The moduli are Hill's means for a dense polycrystal at 0 K. They say how a perfect crystal gives at first, and nothing of when it yields or breaks. Our DFT code, VASP or ABINIT gives the forces and stresses, and our own scripts fit the constants to them. Outside our DFT code they also relax the atoms, and they correct VASP's stress for its cutoff."}, "notes": ["Our DFT code strained the relaxed crystal, in r²SCAN."], "values": {"bulk_modulus_in_GPa": 276, "shear_modulus_in_GPa": 109, "Young's_modulus_in_GPa": 290}, "structure": {"cell": {"a": 2.861, "c": 3.869}, "sites": [["Nb", "1a", 0, 0, 0], ["Ir", "1d", 0.5, 0.5, 0.5]], "relaxed_in": "r²SCAN", "starting_structure": "a measured one from the Crystallography Open Database"}, "notes_on_the_results": {"notes": ["Elastic constants in GPa (atoms relaxed under strains of about 2%, x along a and y in the plane of a and b): C₁₁ = 452, C₁₂ = 153, C₁₃ = 202, C₃₃ = 472, C₄₄ = 135, C₆₆ = 49.2.", "A polycrystal, by Hill's mean: bulk modulus 276 GPa, shear modulus 109 GPa, Young's modulus 290 GPa, Poisson's ratio 0.33."]}, "run_times": {"this_calculation": ["Our DFT code, r²SCAN relaxation in a fixed cell for the elastic constants, 4 runs (2 atoms, 16,464 k-points, 1 step): 8 to 23 s each on 16 vCPUs (AMD EPYC), summing to 62 s."]}}